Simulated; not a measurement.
{"material": "amorphous B₅₈Ca₃₇Al₅ oxynitride with 44% N", "nominal_atomic_percent": {"Al": 2.41, "B": 27.91, "Ca": 17.81, "N": 22.82, "O": 29.05}, "how_its_cells_were_made": "The learned potential PET-MAD-S 1.6 cooled 6 melts of about 101 atoms (starting temperature 2700 to 3100 K) at 75 to 85 K/ps, with its pressure corrected to DFT's, to 45% of their starting temperature, and then to 300 K in a few ps. VASP, in r²SCAN+rVV10 without spin, then relaxed each glass's atoms and volume at 0 K. Springs kept the hot anions from pairing. So fast a quench leaves more disorder than a real glass has, and the composition may really crystallise or unmix.", "caution": "Some of these results are doubtful; see the notes after them.", "cell": "Number 3 of 6. One cell's values scatter about the glass's.", "atoms_in_the_cell": {"Al": 2, "B": 27, "Ca": 18, "N": 23, "O": 27}, "structure": {"method": "A learned potential's quench, last relaxed in r²SCAN+rVV10 by our DFT code.", "cubic_cell_side_angstrom": 10.614, "positions_angstrom": {"Al": [[9.81, 7.21, 1.05], [6.78, 7.36, 1.56]], "B": [[9.95, 0.03, 7.21], [9.67, 0.83, 3.8], [1.12, 6.63, 9.49], [6.53, 10.01, 1.23], [4.57, 6.22, 0.64], [6.71, 4.45, 7.58], [7.64, 8.49, 9.93], [9.83, 4.74, 6.99], [2.87, 0.85, 10.57], [8.93, 10.12, 0.45], [6.55, 1.78, 1.08], [8.85, 3.29, 3.64], [6.86, 4.87, 4.84], [3.79, 9.79, 9.04], [3.1, 5.63, 4.74], [5.61, 2.36, 6.7], [6.49, 6.09, 9.66], [5.38, 5.99, 5.7], [4.2, 8.43, 5.76], [6.11, 8.59, 5.74], [3.84, 4.27, 6.82], [9.77, 9.08, 4.14], [3.24, 2.05, 5.95], [10.53, 4.67, 10.36], [4.85, 0.36, 5.49], [5.05, 5.99, 3.19], [0.88, 7.99, 3.23]], "Ca": [[8.16, 2.45, 6.11], [8.61, 2.39, 9.41], [9.52, 5.95, 3.99], [1.58, 3.13, 8.48], [7.84, 4.6, 1.61], [2.02, 5.38, 2.06], [5.01, 3.53, 9.54], [7.91, 6.98, 7.25], [1.69, 10.18, 5.04], [3.96, 6.79, 8.18], [1.12, 7.09, 6.31], [3.38, 8.92, 1.44], [3.91, 1.83, 2.78], [6.93, 10.52, 4.01], [1.07, 3.27, 4.43], [0.38, 9.42, 9.43], [0.59, 2.07, 1.56], [6.98, 10.29, 7.82]], "N": [[6.16, 0.68, 1.79], [5.1, 5.85, 10.0], [3.59, 0.92, 5.1], [3.94, 5.39, 5.87], [5.92, 5.84, 4.28], [5.06, 9.52, 5.24], [6.83, 2.85, 0.4], [6.56, 5.12, 6.27], [5.28, 7.47, 6.17], [7.77, 4.04, 4.19], [9.76, 5.9, 6.4], [7.1, 7.26, 10.37], [2.76, 10.19, 9.77], [5.98, 1.09, 6.06], [9.93, 3.8, 2.91], [5.47, 6.07, 1.83], [7.48, 9.79, 0.14], [0.03, 8.14, 4.45], [7.11, 5.27, 8.68], [6.52, 3.0, 7.66], [8.99, 0.84, 7.56], [4.3, 2.92, 6.45], [9.11, 10.13, 3.74]], "O": [[8.67, 1.82, 3.92], [2.34, 3.25, 2.6], [2.9, 8.41, 6.01], [9.67, 9.03, 0.83], [9.9, 3.54, 7.47], [0.47, 7.42, 10.36], [7.41, 8.85, 5.88], [0.33, 9.82, 7.04], [3.37, 4.49, 8.07], [9.57, 0.67, 0.19], [9.65, 5.45, 0.42], [8.36, 6.92, 2.2], [10.51, 3.31, 10.31], [0.37, 1.12, 3.78], [3.31, 6.75, 0.77], [0.44, 6.99, 2.37], [4.81, 9.32, 8.48], [1.95, 8.77, 3.08], [1.75, 5.48, 4.69], [1.0, 5.23, 9.64], [3.67, 6.08, 3.52], [1.77, 7.18, 8.45], [8.32, 8.67, 8.75], [5.98, 8.93, 1.93], [3.04, 2.06, 9.98], [1.94, 2.33, 6.3], [2.73, 0.63, 1.31]]}}, "density": {"method": "The volume that VASP's r²SCAN+rVV10 gave after the learned potential's quench.", "known_error": "It was 4% from the measured density (root mean square) in 45 oxide glasses and dense films.", "g_per_cm3": 2.53}, "thermal_conductivity": {"method": "Calculated by the harmonic theory of Allen and Feldman, in r²SCAN+rVV10 without spin, by our plane-wave PAW DFT code. That relaxed the cell's atoms again at its volume, to 0.003 eV/Å, and found its force constants by perturbation theory, at 500 eV and Γ. They were interpolated to 4×4×4 wavevectors, with the long-ranged forces of the Born charges. A mode's diffusivity sums its couplings to the others by the heat flux, and we gave that sum's delta function a Gaussian's standard deviation of 1.5 meV, which is four spacings of the lower half of the modes. The modes have Bose–Einstein statistics, and the structure is frozen at every temperature. Anharmonicity, the long free paths of sound waves, any electrons' heat and a film's interfaces are left out.", "known_error": "It usually reads low, and it failed its check on films. For about 55 bulk oxide glasses at room temperature, it gave a median 0.8 of the measured value, and 0.65 to 1.1 for eight in ten. About a quarter of those were measured as diffusivities, which we multiplied by our own heat capacities. For 19 oxide and nitride films the median was 0.8 too, but that range was 0.5 to 1.6, and it predicted the changes between one laboratory's films no better than assuming none. In–Zn and In–Ga–Zn oxides read 0.45 to 0.75, and no oxide of Hf or Zr could be checked. Other temperatures are nearly unchecked, and the cold values can be much lower still, as Si₃N₄'s was at 100 K.", "at_300_k_w_per_m_k": 0.738, "along_x_y_and_z_at_300_k_w_per_m_k": [0.621, 0.87, 0.722], "by_temperature_w_per_m_k": {"100 K": 0.426, "150 K": 0.557, "200 K": 0.638, "250 K": 0.695, "300 K": 0.738, "400 K": 0.798, "500 K": 0.839, "600 K": 0.867}}, "dielectric_response": {"method": "Perturbation theory in r²SCAN+rVV10 by our DFT code, on a shifted 2×2×2 mesh, with the ions' part from the harmonic modes at Γ. One soft mode can dominate that part in a cell.", "known_error": "These weren't themselves checked against measurements. In 356 oxide cells both constants were a median 2% above those of a method in VASP, whose static constant erred by about 25% against measured oxides. That one was 1.6 to 1.8 times too high for five of nine films with much La or Zr, and only 0.4 to 0.6 of the four highest measured constants, those of Nb₂O₅, SrTa₂O₆, LaLuO₃ and a bismuth borate.", "electronic_dielectric_constant": 3.22, "static_dielectric_constant": 10.8, "mean_born_charges_e": {"Al": 2.79, "B": 1.85, "Ca": 2.37, "N": -2.12, "O": -1.83}}, "notes_on_the_results": {"caution": ["In this cell, as last relaxed in r²SCAN+rVV10 by our DFT code, boron has only two neighbours within 2 Å at 5 of 27 sites. The learned potential's fast quench often leaves such atoms, which a real glass needn't have. In r²SCAN+rVV10, cells with them typically have a harmonic mode at 1,800 to 2,100 cm⁻¹, which cells without them lack."]}, "run_times": ["r²SCAN+rVV10 relaxation, perturbation theory with a field and Allen–Feldman sums in our DFT code (97 atoms): 317 s on 16 vCPUs (AMD EPYC)."]}